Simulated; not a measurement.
{"formula": "WFe2Ir", "space_group": "P4/mmm", "property": "magnetic ground state among collinear orders", "method": {"name": "r²SCAN", "program": "dft", "known_error": "On metals of V to Ni other than oxides and halides in our tests, it told rightly whether a magnet has a net moment or is an antiferromagnet in 82 of 96, made strong magnets' net moments 14% too large on average, and gave moments to 13 of 22 that have no magnetic order. Its competing phases and elements may have used any of our builds. Put on one zero, their energies agreed within 0.13 meV per atom in nine of ten, but about one magnetic run in fifty ended in another state."}, "notes": ["The moments are spins alone, and a site's is that within a sphere whose radius is about 0.4 of its atom's shortest bond.", "The values with spin–orbit coupling rest on a further run, with no atom moved and the spins started along c. All the others leave it out.", "r²SCAN puts the magnetic metals Cr, Fe and Co too low in energy beside many of their compounds, so one that has been made can seem unstable, most of all where that element is among its competing phases.", "Plain r²SCAN's moments in the antiferromagnetic metals that we tested were about right where the measured ones are large, but 1 to 2 μB too high where those are about 2 μB or less. Plain r²SCAN also gives moments, small or large, to many metals that have no magnetic order."], "caution": "Some of these results are doubtful; see the notes after them.", "structure": {"cell": {"a": 3.846, "c": 3.558}, "sites": [["W", "1a", 0, 0, 0], ["Fe", "2e", 0, 0.5, 0.5], ["Ir", "1c", 0.5, 0.5, 0]], "relaxed_in": "r²SCAN", "starting_structure": "a calculated one from the Alexandria database"}, "values": {"magnetic_order": "antiferromagnetic", "kind_of_order_is_decided_in_this_method": true, "net_moment_μB_per_formula_unit": 0.0, "site_moments_μB": {"Fe": [2.37, -2.37]}, "with_spin_orbit": {"sizes_of_spin_moments_μB": {"Fe": 2.36}}, "without_it_on_the_same_k_points": {"sizes_of_spin_moments_μB": {"Fe": 2.37}}, "list_of_orders": [{"order": "the ground state's order (spins opposed in all of the Fe–Fe pairs at 2.72 Å and none at 3.56 Å)", "energy_meV_per_magnetic_atom": -200}, {"order": "spins opposed in all of the Fe–Fe pairs at 2.72 Å and all at 3.56 Å", "energy_meV_per_magnetic_atom": -194}, {"order": "spins opposed in half of the Fe–Fe pairs at 2.72 Å and none at 3.56 Å", "energy_meV_per_magnetic_atom": -113}, {"order": "spins opposed in half of the Fe–Fe pairs at 2.72 Å and all at 3.56 Å", "energy_meV_per_magnetic_atom": -71}, {"order": "parallel spins on Fe with W opposed", "energy_meV_per_magnetic_atom": 0}]}, "ground_state": {"method": "r²SCAN", "program": "dft", "energy_above_hull_meV_per_atom": 144}, "notes_on_the_results": {"notes": ["By their coarse meshes of k-points, the list's energies can be several meV off.", "Spins are opposed in all of the Fe–Fe pairs at 2.72 Å and in none at 3.56 Å. The spins form alternating (100) layers, 1.9 Å apart.", "This is the lowest state found from 24 collinear starts. The list's distances and energies, per Fe, are from rougher runs with fewer k-points, on one structure close to the final one. With the two compared states relaxed and with the full k-points, this state lies 166 meV per Fe below the state whose large Fe spins are parallel. The list leaves out further states, from +26 up."]}}